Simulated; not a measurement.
{"formula": "Nb4GaC2", "space_group": "R-3m", "property": "relaxed structure and formation energy", "method": {"name": "r²SCAN", "program": "dft", "known_error": "On alloys and other crystals with few anions or none in our tests, it missed measured formation enthalpies by 0.05 eV per atom and volumes by 1.5% on average. Its competing phases and elements may have used one too. Put on one zero, their energies agreed within 0.13 meV per atom in nine of ten, but about one magnetic run in fifty ended in another state."}, "notes": ["A learned potential took the relaxation's first steps, and DFT finished it. No distortion of lower symmetry was looked for, except any that an order of spins or orbitals brings, so the crystal may be unstable against one.", "The hull is built from a list of measured and predicted phases of these elements, in the same method. Most of those were relaxed by a learned potential and then loosely by DFT, which in a few left the potential's cell as it was.", "In our tests the cohesive energies of 22 transition metals missed by 0.4 eV per atom on average, and a compound carries its elements' errors in proportion.", "The states at the Fermi level are averaged over about 0.1 eV.", "A label such as Nb1 counts that element's sites, in the structure's order.", "The formation energy is relative to bcc Nb, α-Ga and graphite.", "Our list of phases has no other structure of this formula, so none was compared."], "structure": {"cell": {"a": 3.139, "c": 35.344}, "sites": [["Nb", "6c", 0, 0, 0.1311], ["Nb", "6c", 0, 0, 0.2715], ["Ga", "3a", 0, 0, 0], ["C", "6c", 0, 0, 0.4301]], "relaxed_in": "r²SCAN", "before_relaxation": {"source": "a calculated one from the Alexandria database", "space_group": "R-3m", "cell": {"a": 3.16, "c": 35.536}, "sites": [["Nb", "6c", 0, 0, 0.1311], ["Nb", "6c", 0, 0, 0.2711], ["Ga", "3a", 0, 0, 0], ["C", "6c", 0, 0, 0.4302]]}}, "values": {"formation_energy_eV_per_atom": -0.551, "energy_above_hull_meV_per_atom": 71, "cohesive_energy_eV_per_atom": 6.81, "band_gap_eV": 0.0, "states_at_fermi_level_per_eV_per_atom": 0.44, "unenhanced_sommerfeld_coefficient_mJ_per_K2_per_mol_of_atoms": 1.03, "density_g_per_cm3": 7.69, "volume_Å3_per_atom": 14.36, "magnetic_order": "none", "dimensions_of_bonding": 3, "is_polar": false, "nearest_neighbours_Å": {"Nb–C": 2.18, "Nb–Ga": 2.84}, "neighbours": {"Nb1": "3 C at 2.18 Å and 12 Nb (3 at 3.05, 3 at 3.10 and 6 at 3.14 Å)", "Nb2": "3 C at 2.19 Å, 3 Ga at 2.84 Å and 9 Nb (3 at 3.05 and 6 at 3.14 Å)", "Ga": "6 Nb at 2.84 Å and 6 Ga at 3.14 Å [cuboctahedron]", "C": "6 Nb (3 at 2.18 and 3 at 2.19 Å) [CNb₆ octahedron]"}, "lowest_mixture_of_other_formulas": [{"formula": "Nb3GaC", "space_group": "Cmcm", "share_of_atoms": 0.571, "formation_energy_eV_per_atom": -0.582, "structure_is_from": "OQMD"}, {"formula": "Nb6C5", "space_group": "C2/m", "share_of_atoms": 0.314, "formation_energy_eV_per_atom": -0.699, "structure_is_from": "the Materials Project"}, {"formula": "Nb2GaC", "space_group": "P6_3/mmc", "share_of_atoms": 0.114, "formation_energy_eV_per_atom": -0.604, "structure_is_from": "the Materials Project"}], "energy_above_that_mixture_meV_per_atom": 71}, "notes_on_the_results": {"notes": ["Through its 3 C, each Nb shares edges with 3 Nb, and corners with 9 Nb (Nb–C–Nb 91 to 180°). That count leaves out Ga.", "No lower state came from starting with parallel or opposed spins."]}, "run_times": {"relaxation_and_ground_state": ["The learned potential PET-MAD, first guess at the structure, which DFT may not use (7 atoms): 14 s on 4 vCPUs (AMD EPYC).", "r²SCAN single point, 11 runs: from 4 s (7 atoms, 392 k-points, light settings) to 13 s (7 atoms, 1,024 k-points) on 4 vCPUs (AMD EPYC), summing to 90 s.", "r²SCAN single point, 2 runs (14 atoms, spin-polarised, light settings): 13 s (196 k-points) and 15 s (200 k-points) on 16 vCPUs (AMD EPYC).", "r²SCAN relaxation (7 atoms, 432 k-points, 4 steps): 14 s on 4 vCPUs (AMD EPYC).", "r²SCAN relaxation (7 atoms, 1,024 k-points, 4 steps): 10 s on 16 vCPUs (AMD EPYC).", "r²SCAN single point with band energies (7 atoms, 578 k-points, bands at 228 k-points): 19 s on 4 vCPUs (AMD EPYC).", "Together these used 19 vCPU-minutes."]}}